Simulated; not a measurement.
{"formula": "LuPd", "space_group": "Pm-3m", "property": "relaxed structure and ground state", "method": {"name": "SCAN", "program": "VASP 6.6.1", "in_general": "The crystal is relaxed with density functional theory in VASP, a plane-wave PAW code, using SCAN, a meta-GGA functional, with spin. DFT starts from a learned potential's guess (PET-MAD or PET-OMat) where that lies near the starting structure, and from the starting structure too where the guess goes far. A few collinear magnetic orders are tried wherever a moment survives, and the relaxation keeps the starting symmetry unless such an order lowers it. All this is at 0 K, for perfectly ordered crystals, without zero-point energy, spin–orbit coupling, a Hubbard U or long-range dispersion forces. VASP gives the energies, forces and stresses, and our own optimiser moves the atoms and the cell, with the stress corrected for the finite cutoff."}, "structure": {"cell": {"a": 3.391}, "sites": [["Lu", "1a", 0, 0, 0], ["Pd", "1b", 0.5, 0.5, 0.5]], "relaxed_in": "SCAN", "starting_structure": "a measured one from the Crystallography Open Database", "before_relaxation": {"space_group": "Pm-3m", "cell": {"a": 3.422}, "sites": [["Lu", "1a", 0, 0, 0], ["Pd", "1b", 0.5, 0.5, 0.5]]}}, "values": {"volume_Å3_per_atom": 19.49, "density_g_per_cm3": 11.99, "formation_energy_eV_per_atom": -1.005, "band_gap_eV": 0.0, "magnetic_order": "none"}, "measured": ["Measured at an unlisted temperature: a = 3.422 Å (Walter and Wohlleben, Physical Review B 35, 3576, 1987; COD 1523057). The relaxed volume is 2.7% smaller."], "notes_on_the_results": {"notes": ["Relaxed LuPd: space group Pm-3m, 2 atoms in the primitive cell, 19.49 Å³ per atom, 11.99 g/cm³", "Neighbours: Lu has 8 Pd at 2.94 Å and 6 Lu at 3.39 Å. Pd has 8 Lu at 2.94 Å and 6 Pd at 3.39 Å.", "Formation energy: −1.005 eV per atom, from hcp Lu (space group P6_3/mmc, ferromagnetic in SCAN, unlike the real metal) and fcc Pd (space group Fm-3m, ferromagnetic in SCAN, unlike the real metal).", "Magnetism: no moments. No lower state came from starting with parallel spins.", "Band gap (SCAN): none, so it is a metal. The density of states at the Fermi level, averaged over about 0.1 eV, is 0.52 per eV per atom."]}, "run_times": {"this_calculation": ["VASP, SCAN single point, 3 runs (2 atoms, light settings): from 49 s (108 k-points, spin-polarised) to 1.8 min (11×11×11 k-mesh, spin-polarised) on 4 vCPUs (AMD EPYC), summing to 3.5 min.", "The learned potential PET-OMat, finite-difference Hessian to precondition DFT's relaxation, 2 runs (2 atoms): 8 to 9 s each on 4 vCPUs (AMD EPYC).", "VASP, SCAN relaxation, 2 runs (2 atoms, 3 steps): 3.7 min (1,372 k-points) and 5.8 min (2,916 k-points) on 4 vCPUs (AMD EPYC).", "VASP, SCAN single point with band energies (2 atoms, 1,024 k-points, bands at 118 k-points): 1.8 min on 4 vCPUs (Intel Xeon).", "Together these used 60 vCPU-minutes."]}}